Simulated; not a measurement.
{"formula": "TmPt2", "space_group": "Fd-3m", "property": "relaxed structure and ground state", "method": {"name": "SCAN", "program": "VASP 6.6.1", "in_general": "The crystal is relaxed with density functional theory in VASP, a plane-wave PAW code, using SCAN, a meta-GGA functional, with spin. DFT starts from a learned potential's guess (PET-MAD or PET-OMat) where that lies near the starting structure, and from the starting structure too where the guess goes far. A few collinear magnetic orders are tried wherever a moment survives, and the relaxation keeps the starting symmetry unless such an order lowers it. All this is at 0 K, for perfectly ordered crystals, without zero-point energy, spin–orbit coupling, a Hubbard U or long-range dispersion forces. VASP gives the energies, forces and stresses, and our own optimiser moves the atoms and the cell, with the stress corrected for the finite cutoff.", "caveats": ["Holding 4f in the core can leave false steps in formation energy against La and Lu, which keep it in the valence. We haven't measured them in SCAN. A frozen 4f shell overstates the lanthanides' contraction. In our r²SCAN tests against measured cells, insulators' volumes were typically 2% too large with Pr or Nd and 1 to 2% too small with Dy to Tm, against 0.5% too large with Y, La or Lu.", "Our PAW files hold the 4f electrons of Tm in the core, as those of a trivalent ion, so its 4f moments and levels are left out unless a method treats that shell by name."]}, "notes": ["Tm is calculated as trivalent, with its 4f electrons held in the core, so their moment and levels are left out.", "Holding 4f in the core can leave false steps in formation energy against La and Lu, which keep it in the valence. We haven't measured them in SCAN. A frozen 4f shell overstates the lanthanides' contraction. In our r²SCAN tests against measured cells, insulators' volumes were typically 2% too large with Pr or Nd and 1 to 2% too small with Dy to Tm, against 0.5% too large with Y, La or Lu."], "values": {"volume_Å3_per_atom": 17.67, "density_g_per_cm3": 17.52, "formation_energy_eV_per_atom": -1.326, "band_gap_eV": 0.0, "magnetic_order_without_4f_moments": "none"}, "structure": {"origin_choice": 2, "cell": {"a": 7.513}, "sites": [["Tm", "8a", 0.125, 0.125, 0.125], ["Pt", "16d", 0.5, 0.5, 0.5]], "relaxed_in": "SCAN", "starting_structure": "a measured one from the Crystallography Open Database", "before_relaxation": {"space_group": "Fd-3m", "origin_choice": 2, "cell": {"a": 7.556}, "sites": [["Tm", "8a", 0.125, 0.125, 0.125], ["Pt", "16d", 0.5, 0.5, 0.5]]}}, "measured": ["Measured at an unlisted temperature: a = 7.556 Å (Moriarty et al., Acta Crystallographica 21, 840, 1966; COD 2310232). The relaxed volume is 1.7% smaller."], "notes_on_the_results": {"notes": ["Relaxed TmPt₂: space group Fd-3m, 6 atoms in the primitive cell, 17.67 Å³ per atom, 17.52 g/cm³", "Neighbours: Tm has 12 Pt at 3.11 Å and 4 Tm at 3.25 Å. Pt has 6 Pt at 2.66 Å and 6 Tm at 3.11 Å [icosahedron].", "Formation energy: −1.326 eV per atom, from hcp Tm (space group P6_3/mmc, with weak ferromagnetic 5d moments in SCAN) and fcc Pt (space group Fm-3m, ferromagnetic in SCAN, unlike the real metal).", "Magnetism: no moments. No lower state came from starting with parallel spins. Tm's 4f moment is left out, since its 4f electrons are held in the core.", "Band gap (SCAN): none, so it is a metal. The density of states at the Fermi level, averaged over about 0.1 eV, is 0.54 per eV per atom."]}, "run_times": {"this_calculation": ["VASP, SCAN single point, 4 runs (6 atoms): from 44 s (6×6×6 k-mesh, light settings) to 99 s (6×6×6 k-mesh, spin-polarised, light settings) on 4 vCPUs (Intel Xeon), summing to 4.6 min.", "The learned potential PET-OMat, finite-difference Hessian to precondition DFT's relaxation (6 atoms): 11 s on 4 vCPUs (AMD EPYC).", "VASP, SCAN relaxation (6 atoms, 6×6×6 k-mesh, 4 steps): 3.3 min on 4 vCPUs (Intel Xeon).", "VASP, SCAN single point with band energies (6 atoms, 432 k-points, bands at 45 k-points): 2.2 min on 4 vCPUs (Intel Xeon).", "Together these used 41 vCPU-minutes."]}}